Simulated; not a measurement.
{"formula": "Sr8Mg2Au", "space_group": "C2/m", "property": "electric field gradients and quadrupole couplings", "method": {"name": "r²SCAN", "program": "dft", "known_error": "These runs use the DFT code's usual PAW data, as the ground state did."}, "notes": ["The gradients are for atoms at rest. Vzz is the tensor's principal value of largest size. A coupling is the size of eQVzz/h, for the isotope's tabulated quadrupole moment Q (Stone, IAEA, INDC(NDS)-0833, 2021). A site's number counts its element's sites in the structure's order.", "Spin–orbit coupling is left out, which can move the gradients at and beside Au. In our tests it moved some heavy elements' by next to nothing, and Bi's in Bi₂Se₃ by over half.", "The gradients are those of the magnetic state, whose order, uneven filling of the orbitals or slight distortion can give a site a gradient or an asymmetry that the structure's symmetry forbids. Where it makes a site's atoms differ, the largest is given. An NQR line leaves out the hyperfine field of that order, which would split it."], "caution": "Some of these results are doubtful; see the notes after them.", "structure": {"cell": {"a": 20.89, "b": 6.063, "c": 7.846, "beta": 108.27}, "sites": [["Sr", "4i", 0.0911, 0, 0.4172], ["Sr", "4i", 0.1451, 0, 0.9564], ["Sr", "4i", 0.2906, 0, 0.7062], ["Sr", "4i", 0.4797, 0, 0.2114], ["Mg", "4i", 0.3182, 0, 0.277], ["Au", "2a", 0, 0, 0]], "relaxed_in": "r²SCAN", "starting_structure": "a calculated one from the Alexandria database"}, "values": {"sites": {"Sr1": {"Vzz_1e21_V_per_m2": -3.38, "asymmetry": 0.14, "isotope": "87Sr", "quadrupole_coupling_size_MHz": 24.9, "highest_NQR_line_MHz": 4.15}, "Sr2": {"Vzz_1e21_V_per_m2": -3.58, "asymmetry": 0.11, "isotope": "87Sr", "quadrupole_coupling_size_MHz": 26.4, "highest_NQR_line_MHz": 4.4}, "Sr3": {"Vzz_1e21_V_per_m2": -0.66, "asymmetry": 0.15, "isotope": "87Sr", "quadrupole_coupling_size_MHz": 4.89, "highest_NQR_line_MHz": 0.813}, "Sr4": {"Vzz_1e21_V_per_m2": 1.81, "asymmetry": 0.05, "isotope": "87Sr", "quadrupole_coupling_size_MHz": 13.3, "highest_NQR_line_MHz": 2.22}, "Mg": {"Vzz_1e21_V_per_m2": -0.45, "asymmetry": 0.15, "isotope": "25Mg", "quadrupole_coupling_size_MHz": 2.15, "highest_NQR_line_MHz": 0.642}, "Au": {"Vzz_1e21_V_per_m2": -17.7, "asymmetry": 0.7, "Vzz_axis": "along b", "isotope": "197Au", "quadrupole_coupling_size_MHz": 235, "highest_NQR_line_MHz": 127}}}, "ground_state": {"method": "r²SCAN", "program": "dft", "energy_above_hull_meV_per_atom": null, "magnetic_order": "ferromagnetic", "kind_of_order_is_decided_in_this_method": false}, "notes_on_the_results": {"notes": ["By Löwdin's projections in the DFT code, Au's d orbitals hold 9.67 electrons, and dxy + dx²−y² − (dxz + dyz)/2 − dz² is −0.02, with z along the axis of Vzz. These counts move charge from anions to cations, so they compare only between sites with like neighbours, and to about 0.03 electron. A positive imbalance makes Vzz more positive, but uneven p orbitals, which aren't counted, often outweigh it.", "The gradient at Au is less sure than the known error says. Those of linear gold(I) were 11 to 38% too small, and those of square-planar gold(III) up to 1.9 mm/s off, most of all where the measured one is near zero.", "At Sr1, Sr2, Sr3, Sr4 and Mg, a coarser mesh of k-points may change the gradient by up to a quarter, or by 0.04 × 10²¹ V/m² where it is small.", "The remaining notes are on the crystal's structure and ground state.", "The magnetic order is undecided, since no order with opposed spins was tried. DFT often gives a metal weak moments that the real one lacks, so this one's may not be real.", "We don't give the energy above the hull, which is in doubt."]}, "run_times": {"this_property": ["r²SCAN single point with electric field gradients (11 atoms, 432 k-points, spin-polarised): 7.3 min on 16 vCPUs (Intel Xeon).", "r²SCAN single point with electric field gradients on a coarser k-mesh as a check (11 atoms, 200 k-points, spin-polarised): 3.7 min on 16 vCPUs (Intel Xeon).", "r²SCAN single point, 2 runs (11 atoms, 200 k-points, spin-polarised): 5.2 to 10 min each on 16 vCPUs (AMD EPYC).", "Together these used 7.1 vCPU-hours."]}}